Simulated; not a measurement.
{"formula": "Ge3AsP2", "space_group": "C2/m", "property": "lattice thermal conductivity", "of": {"temperature_K": 600}, "method": {"name": "the phonons' Boltzmann equation with three-phonon, four-phonon and isotope scattering, and wave-like tunnelling between branches, on forces from r²SCAN+rVV10", "program": "The DFT code, phono3py 4.13 and FourPhonon 1.3, with our own scripts for the force constants", "known_error": "In our test of r²SCAN+rVV10 near 300 K on 14 crystals of layers or chains, and none of molecules, it was typically a factor of 1.4 from the measured value, and mostly too high."}, "notes": ["As and P are ordered here on sites with like surroundings, over which a real sample may mix them at random. The conductivity is the ordered model's. Scattering by disorder is left out, so the disordered alloy's may be several times lower, above all where it mixes unlike masses.", "The conductivity is a mean over directions, for the perfect lattice as it is at 0 K, whether or not that survives to this temperature.", "The force constants were fitted to the forces in 118 randomly displaced supercells, with Born charges found by perturbation theory with r²SCAN.", "Across weak bonds the value is the least sure: in three layered crystals, other random supercells moved it by 11 to 24%, and the ratio of the best direction to the worst by up to 37%.", "The strongest bonds set the cubic forces' share, which says little of a loosely held atom.", "The carriers' medians are weighted by the heat that each mode carries, and that of the free path needn't be the product of the other two. These medians follow whichever modes still carry the heat, so more scattering can raise them.", "The carriers' speed along a direction is only its part that way, and the figures that name no direction are of the mean.", "Branches are counted from the lowest at each wavevector.", "The phonons' mesh has 714 wavevectors, and a listed mode's share of the heat is that of all its equivalent wavevectors together. The modes nearest Γ also stand for the longer waves that the mesh misses, so their shares, and those of the lowest frequencies, depend on the mesh.", "Tunnelling between branches is in the conductivity, and is left out of the shares of the heat and of the medians.", "The grains' walls are taken to scatter every phonon. The values by axis within one grain include tunnelling.", "An element's sites are numbered in the order in which the structure lists them.", "Wavevectors q are in the reciprocal axes of the conventional cell."], "caution": "The crystal's structure or ground state is in some doubt; see the notes after the results.", "values": {"conductivity_W_per_m_K": 9.2, "conductivity_by_axis_W_per_m_K": {"a": 3.3, "b": 18, "c": 4.6}, "principal_conductivities_W_per_m_K": [1.2, 8.4, 18], "isotopically_pure_conductivity_W_per_m_K": 9.6, "conductivity_in_100_nm_grains_W_per_m_K": 5.4, "conductivity_by_axis_within_one_100_nm_grain_W_per_m_K": {"a": 1.7, "b": 11, "c": 2.5}, "frequency_below_which_heat_is_carried_in_100_nm_grains_cm-1": {"50%": 73, "90%": 142}, "percent_of_heat_by_the_lowest_three_branches_in_100_nm_grains": 45, "lattice_thermal_diffusivity_mm2_per_s": 5.1, "isochoric_heat_capacity_MJ_per_m3_K": 1.81, "heat_carriers": {"median_free_path_nm": 50, "median_speed_km_per_s": 2.3, "median_lifetime_ps": 19, "percent_of_heat_capacity_that_carries_half_the_heat": 1.9}, "heat_carriers_along_the_best_direction": {"median_speed_km_per_s": 2.1, "median_lifetime_ps": 17, "percent_of_heat_capacity_that_carries_half_the_heat": 2.2}, "heat_carriers_along_the_worst_direction": {"median_speed_km_per_s": 0.8, "median_lifetime_ps": 30, "percent_of_heat_capacity_that_carries_half_the_heat": 0.42}, "frequency_below_which_heat_is_carried_cm-1": {"50%": 55, "90%": 131}, "percent_of_heat_by_frequency_cm-1": {"0 to 20": 6, "20 to 40": 30, "40 to 60": 18, "60 to 80": 14, "80 to 100": 9, "100 to 120": 8, "120 to 140": 8, "140 to 160": 4, "over 160": 3}, "percent_of_heat_by_branch": {"1": 14, "2": 21, "3": 25, "4": 7, "5": 3, "6": 4, "7 to 36": 25}, "modes_that_carry_the_most_heat": [{"branch": 3, "at": "q = (0, 1/17, 0)", "equivalent_wavevectors": 2, "frequency_cm-1": 30, "speed_km_per_s": 5.5, "lifetime_ps": 130, "percent_of_heat": 3.3}, {"branch": 3, "at": "q = (0, 1/17, 1/7)", "equivalent_wavevectors": 4, "frequency_cm-1": 36, "speed_km_per_s": 5.1, "lifetime_ps": 84, "percent_of_heat": 3.2}, {"branch": 3, "at": "q = (1/3, 0, 0)", "equivalent_wavevectors": 2, "frequency_cm-1": 29, "speed_km_per_s": 4.5, "lifetime_ps": 100, "percent_of_heat": 2.4}, {"branch": 3, "at": "q = (0, 0, 1/7)", "equivalent_wavevectors": 2, "frequency_cm-1": 25, "speed_km_per_s": 4.8, "lifetime_ps": 120, "percent_of_heat": 2.3}, {"branch": 2, "at": "q = (0, 0, 1/7)", "equivalent_wavevectors": 2, "frequency_cm-1": 12, "speed_km_per_s": 2.9, "lifetime_ps": 350, "percent_of_heat": 2.2}, {"branch": 3, "at": "q = (1/3, 1/17, −1/7)", "equivalent_wavevectors": 4, "frequency_cm-1": 36, "speed_km_per_s": 4.9, "lifetime_ps": 43, "percent_of_heat": 1.7}, {"branch": 3, "at": "q = (1/3, 1/17, 0)", "equivalent_wavevectors": 4, "frequency_cm-1": 43, "speed_km_per_s": 4.8, "lifetime_ps": 36, "percent_of_heat": 1.5}, {"branch": 2, "at": "q = (1/3, 1/17, 0)", "equivalent_wavevectors": 4, "frequency_cm-1": 25, "speed_km_per_s": 3.0, "lifetime_ps": 85, "percent_of_heat": 1.4}], "heat_capacity_weighted_anharmonic_linewidth_percent_of_frequency": 0.92, "cubic_forces_at_classical_thermal_displacements_percent_of_harmonic": 21, "four_phonon_percent_of_heat_carrying_phonons_scattering": 12, "tunnelling_percent_of_conductivity": 1}, "structure": {"cell": {"a": 15.792, "b": 3.677, "c": 9.457, "beta": 103.54}, "sites": [["Ge", "4i", 0.0686, 0, 0.0932], ["Ge", "4i", 0.2584, 0, 0.7122], ["Ge", "4i", 0.3699, 0, 0.5701], ["As", "4i", 0.032, 0, 0.3353], ["P", "4i", 0.3371, 0, 0.3158], ["P", "4i", 0.346, 0, 0.9484]], "relaxed_in": "r²SCAN+rVV10", "starting_structure": "a calculated one, made by putting other elements into a structure from the Materials Project or the Crystallography Open Database and relaxing it with the learned potential PET-OMat"}, "ground_state": {"method": "r²SCAN+rVV10", "program": "dft", "energy_above_hull_meV_per_atom": 1, "magnetic_order": "none"}, "notes_on_the_results": {"notes": ["The direction of the lowest principal value lies 33° from a.", "The conductivity would be 18% higher without four-phonon scattering, and 9% lower in the relaxation-time approximation.", "Our own correction for the longest sound waves, which phono3py's mesh samples poorly, gives 9% of the conductivity.", "By the fitted force constants, the lowest optical mode at Γ is 64 cm⁻¹, moving the atoms mostly along a, with 63% of its kinetic energy on Ge (27% on Ge3 and 27% on Ge2), 26% on As and 11% on P; and the lowest mode of the waves that double the cell, at the zone-boundary point q = (1, 0, 0), is 23 cm⁻¹, with 53% of its kinetic energy on Ge (39% on Ge1), 28% on As and 19% on P (15% on P2). Under 40 cm⁻¹ the fit can be off by tens of cm⁻¹, and can hide a weak instability. A mode can be low because its atoms are heavy, so these shares needn't show which atom is held most loosely.", "A separate calculation of its harmonic spectrum, by frozen waves, found no imaginary mode at its own wavevectors.", "The remaining notes are on the crystal's structure and ground state.", "At its size, the gap in r²SCAN+rVV10 is typically 20 to 40% too narrow, by our tests, and can be under half the real one."]}, "run_times": {"this_property": ["Drawing of randomly displaced supercells: 1 s on 4 vCPUs (Intel Xeon).", "r²SCAN+rVV10 single point, 122 runs: from 7 s (36 atoms, 2×2×2 k-mesh) to 31 s (60 atoms, 18 k-points) on 16 vCPUs (AMD EPYC), summing to 28 min.", "r²SCAN DFPT permittivity and Born charges with their ground state (12 atoms, 108 k-points, 525-point k-mesh for the density and further k-points of its own for the field's response): 3.0 min on 16 vCPUs (AMD EPYC).", "phono3py and FourPhonon, phonon Boltzmann transport with three-phonon scattering and randomly sampled four-phonon processes, after a fit of force constants to given forces (12 atoms, 714 three-phonon q-points): 10 min on 16 vCPUs (Intel Xeon).", "Together these used 11 vCPU-hours."]}}